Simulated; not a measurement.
{"material": "amorphous Si₇₄C₂₆ at 2.487 g/cm³", "nominal_atomic_percent": {"C": 26.0, "Si": 74.0}, "how_its_cells_were_made": "Learned potentials (NEPs) cooled 6 melts of about 100 atoms (starting temperature 2900 to 3600 K) at 7.8 to 100 K/ps, at the stated density. Of several coolings of each, the amorphous one of lowest energy was annealed by the learned potential PET-MAD. The amorphous ones were 5 from the NEP fitted to PBEsol. VASP, in r²SCAN+rVV10 without spin, then relaxed each glass's atoms at 0 K. Springs hindered gas molecules from forming while it was hot. The density is an input. So fast a quench leaves far more dangling bonds than a real film has, and the composition may really crystallise or unmix.", "remarks": ["Some of these results are doubtful; see the notes after them."], "cell": "Number 4 of 5. One cell's values scatter about the glass's.", "atoms_in_the_cell": {"C": 26, "Si": 74}, "structure": {"method": "A learned potential's quench, last relaxed in r²SCAN+rVV10 by our DFT code.", "cubic_cell_side_angstrom": 11.687, "positions_angstrom": {"C": [[5.1, 3.37, 1.7], [7.19, 4.49, 6.1], [6.57, 2.58, 8.56], [4.28, 7.37, 2.8], [3.46, 4.65, 4.26], [5.01, 6.81, 5.72], [7.94, 7.3, 4.89], [8.47, 5.73, 0.59], [10.2, 7.28, 2.73], [7.03, 3.48, 11.31], [5.42, 6.26, 0.26], [1.52, 7.01, 3.38], [0.46, 9.81, 3.0], [2.18, 6.41, 6.58], [11.47, 8.38, 5.48], [6.34, 5.51, 3.25], [6.98, 5.68, 9.13], [2.64, 4.92, 1.29], [10.22, 5.48, 5.43], [4.35, 4.11, 7.32], [2.09, 0.58, 4.08], [4.13, 3.74, 10.45], [7.31, 8.15, 1.99], [9.09, 9.88, 3.68], [2.85, 9.11, 5.12], [5.86, 9.48, 4.34]], "Si": [[6.01, 10.04, 10.98], [9.1, 10.94, 2.06], [7.84, 9.3, 9.76], [8.96, 1.63, 4.93], [0.01, 6.15, 2.6], [10.57, 7.13, 6.56], [1.55, 10.49, 4.48], [4.9, 7.73, 7.4], [6.28, 4.21, 7.78], [1.58, 7.69, 5.21], [8.9, 11.12, 8.7], [7.98, 4.91, 2.4], [11.58, 11.03, 8.39], [9.7, 2.34, 7.04], [2.94, 6.83, 8.32], [1.79, 3.79, 4.81], [4.48, 8.18, 4.48], [3.82, 8.86, 1.75], [0.03, 5.19, 10.25], [3.71, 9.72, 6.76], [5.19, 4.02, 3.45], [5.79, 10.59, 5.91], [8.36, 7.91, 6.62], [8.21, 1.75, 8.79], [1.05, 8.13, 11.65], [1.04, 3.59, 8.76], [3.0, 5.95, 2.93], [8.96, 7.43, 1.23], [5.22, 10.46, 2.84], [5.78, 2.66, 10.21], [4.95, 0.57, 11.04], [4.32, 4.68, 0.44], [2.04, 2.95, 1.19], [9.79, 8.52, 10.92], [11.48, 10.25, 6.09], [9.23, 6.26, 4.0], [1.1, 5.77, 0.53], [1.95, 1.7, 5.74], [2.68, 8.45, 9.99], [1.58, 8.56, 2.22], [3.97, 0.68, 3.54], [0.82, 1.33, 2.69], [11.29, 4.43, 4.12], [3.44, 4.58, 8.9], [9.05, 4.53, 6.65], [2.36, 10.46, 8.63], [1.03, 4.95, 6.75], [4.63, 8.05, 11.35], [6.6, 6.04, 5.05], [9.61, 4.64, 11.08], [7.04, 9.94, 1.33], [5.89, 6.85, 2.04], [3.41, 0.81, 9.23], [0.23, 1.62, 7.49], [6.83, 2.91, 4.96], [10.42, 2.4, 3.27], [3.78, 5.43, 5.95], [6.94, 3.06, 1.42], [3.98, 2.14, 7.13], [7.95, 10.23, 6.8], [6.96, 7.46, 8.47], [8.78, 1.59, 1.63], [7.54, 8.75, 3.79], [10.6, 6.97, 9.08], [2.53, 2.63, 10.5], [9.35, 11.02, 5.15], [4.12, 1.79, 1.45], [5.35, 1.18, 5.5], [10.68, 8.81, 3.7], [8.71, 2.54, 11.05], [6.94, 5.41, 11.07], [8.85, 5.36, 8.91], [11.5, 11.02, 1.67], [11.49, 10.12, 11.08]]}}, "density": {"method": "It's an input.", "g_per_cm3": 2.49}, "pressure": {"method": "The static pressure at that density, in r²SCAN+rVV10 by our DFT code.", "known_error": "It was within 1.5 GPa of VASP's in 19 films. It depends on the quench, and isn't a prediction of a deposited film's stress.", "gpa": -4.7}, "thermal_conductivity": {"method": "Calculated by the harmonic theory of Allen and Feldman, in r²SCAN+rVV10 without spin, by our plane-wave PAW DFT code. That relaxed the cell's atoms again at its volume, to 0.003 eV/Å, and found its force constants by perturbation theory, at 500 eV and the k-point (¼, ¼, ¼). They were interpolated to 4×4×4 wavevectors. The long-ranged forces of the Born charges are left out in this cell, where the filled and empty levels at that k-point, which may be a defect's, lie within 0.5 eV, and the levels there are smeared by 0.05 eV. A mode's diffusivity sums its couplings to the others by the heat flux, and we gave that sum's delta function a Gaussian's standard deviation of 1.3 meV, which is four spacings of the lower half of the modes. The modes have Bose–Einstein statistics, and the structure is frozen at every temperature. Anharmonicity, the long free paths of sound waves, any electrons' heat and a film's interfaces are left out.", "known_error": "It failed its check, and can read far too low. For 17 films of silicon nitride, silicon and carbon at room temperature, it gave a median 0.7 of the measured value, and 0.4 to 1.0 for eight in ten. It told them apart no better than one constant does. Hydrogenated silicon came out at a third of the measured value, and a bulk diamond-like carbon at under a tenth. Three carbon films read 0.8 to 1.5 at room temperature, and 0.4 to 0.9 at 100 K.", "cautions": ["Some of these results are doubtful; see the notes after them."], "at_300_k_w_per_m_k": 0.791, "along_x_y_and_z_at_300_k_w_per_m_k": [0.812, 0.758, 0.802], "by_temperature_w_per_m_k": {"100 K": 0.401, "150 K": 0.574, "200 K": 0.681, "250 K": 0.748, "300 K": 0.791, "400 K": 0.84, "500 K": 0.865, "600 K": 0.88}, "notes_on_the_results": {"cautions": ["In this cell, halving or doubling the Gaussian changes the value at 100 K by 15%."]}}, "notes_on_the_results": {"remarks": ["1 of the 6 melts ended with crystallites or stacked layers, and is left out."]}, "run_times": ["r²SCAN+rVV10 relaxation, perturbation theory and Allen–Feldman sums in our DFT code (100 atoms): 662 s on 16 vCPUs (AMD EPYC)."]}